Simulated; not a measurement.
{"film": "amorphous In–Ga–Zn oxide (In:Ga:Zn = 1:3:2)", "defect": "an oxygen vacancy", "method": "Plane-wave PAW DFT in VASP 6.6.1, with the potentials In_d, Ga_d_GW, Zn, O and H, at 450 eV, in a periodic amorphous cell of about 72 metal atoms, made self-consistent at the one k-point (¼, ¼, ¼). Each run begins with a rough one in PBEsol, which in a charged cell gives a BRMIX warning, as it starts from neutral atoms. Every run is a single point at a structure that r²SCAN relaxed in our DFT code, in a cell that a learned potential had quenched. A defect's structure is a minimum from a search about one site. It needn't be the lowest there, nor its charge the stable one. The cell has one defect for about 100 O, and a uniform background cancels any charge. Its O are matched to the perfect film's by the least movement, which also names any vacant site, and a distance from the defect is from the nearest of that site and its H. r²SCAN and LAK are meta-GGAs, and HSE06 is a screened hybrid. A shift is a core electron's binding energy, as XPS sees it, less its element's mean in the perfect cell. An initial-state shift has no hole, and is that of the depth of r²SCAN's 1s level, for the metals too. A shift with the hole comes from the cost in total energy of taking an electron from one atom's O 1s, In 3d, Ga 2p or Zn 2p shell and out of the cell, while the valence electrons relax, without spin, and the atoms and the other core electrons are held. That cost less the 1s level's depth is set against its mean over eight O, or two atoms of that metal, drawn at random from the perfect cell, and the difference is added to the initial-state shift. A defect's cell is aligned with the perfect one on the levels of the half of the atoms that lie furthest from the defect. The atoms described are any hydroxyl's O, the nearest metal to any H on metal and, where electrons are trapped, the nearby metal or pair of metals whose spheres gain most s electrons in r²SCAN. Beside an H, those must also match the metals that hold the electrons in our DFT code. If that leaves no O or no metal, the most changed one is added, which is that within 4 Å whose 1s level the defect moves most, up or down. In, Ga and Zn count as bonded to O within 2.65, 2.35 and 2.5 Å, and to H within 2.45, 2.2 and 2.25, and H to O within 1.3.", "film's_making": "The film is modelled by 8 cubic, periodic and stoichiometric cells of 168 atoms, with no surface and no hydrogen of their own. A learned potential cooled each from a melt, at 10 K/ps from 1,900 to 700 K, at no pressure. r²SCAN relaxed the cells to zero pressure, though a cube keeps a shear stress of about 1 GPa, and aged them: it put a vacancy (neutral, and +2) or a proton at each O, or a hydride beside each metal atom, relaxed, undid that and relaxed again, and kept any form that was over 0.04 eV lower with no O–O or metal–metal bond. A wider search can still find lower ones. A sputtered or ALD film isn't made so, and its structure may differ.", "known_errors": "An initial-state shift can have the wrong sign beside a defect: in our first 450 or so defects, r²SCAN's hole added 0.4 to 1.0 eV at a hydroxyl, and took 0.3 to 1.0 eV from a metal with trapped electrons, 0.2 ± 0.1 from a hydride's metal and 0.1 ± 0.2 from an O beside a vacancy. Beside a charged defect that was alone, with no free carriers, the shifts would be roughly 0.2 eV higher for each positive charge and lower for each negative one, which can be 100% of them, and that isn't added. The few drawn atoms leave the zero of the shifts with a hole unsure by about 0.04 eV, or 8% of a shift of 0.5 eV. In five defects' cells, a cutoff of 600 eV or four k-points moved r²SCAN's shifts by at most 0.01 eV, or 2% of their mean size. Between gases, such shifts were within about 5% of those of PySCF with all electrons, though each metal had only two or three gases. No larger cell was tried, and no second code has repeated a film.", "lab_check": "Against hydroxyls' measured O 1s shifts in eight crystalline hydroxides and oxyhydroxides, r²SCAN's were 14% (0.16 eV) off on average, mostly too small, which passes our bar of 25%. LAK's and HSE06's were 12% off. In amorphous InGaZnO₄, ZnGa₂O₄ and ZnAl₂O₄, seven separations of O 1s from a metal's line, less the same in that metal's own oxide, were 92% (0.23 eV) off in r²SCAN, which misses that bar, though the sources themselves scatter by 0.1 to 0.3 eV. The shifts of metal–metal bonds in GaSe and InSe had the right sign and were 33% too small, but are too few for a test. No shift at a vacancy or a hydride was checked.", "series": "XPS shifts: oxygen vacancies in amorphous In–Ga–Zn oxide (In:Ga:Zn = 1:3:2)", "cell": {"name": "cell 2, site 112", "atoms_with_no_defect": "In12 Ga36 Zn24 O96", "side_Å": 12.81, "film's_density_g/cm³": 5.48}, "charge": "+2", "metals_about_the_vacant_site_in_the_perfect_film": "Ga3", "atoms_within_4_Å_of_the_defect_or_described_below,_by_their_numbers_in_this_cell,_xyz_in_Å": "the vacant site: 0.00 0.00 0.00; O 108: 0.33 1.35 0.87; Ga 46: 0.78 -0.28 1.52; Ga 47: -0.20 1.65 -0.93; O 95: -0.87 -1.17 1.58; O 73: -1.67 0.89 -1.76; O 158: 2.29 -1.10 0.83; O 104: 1.03 -1.74 -1.99; O 150: 1.31 1.61 -1.96; Zn 48: -2.61 -0.34 1.59; O 84: -2.78 1.45 0.72; O 146: -1.75 -2.19 -1.81; Zn 53: -1.44 -0.65 -2.95; Ga 45: -0.16 -3.05 -1.55; Zn 68: 2.61 -2.05 -0.96; O 140: -0.46 3.42 -0.46; Ga 16: 0.35 3.18 1.45; O 105: 0.29 -3.63 0.17; O 115: 1.50 -0.32 3.32; Ga 24: -3.29 1.50 -1.04; Zn 49: 3.17 1.33 -1.65; In 8: -1.16 -3.29 1.62; Zn 70: 2.09 -2.96 1.67", "about_this_form": ["The film doesn't go back once this defect is undone, so its changes include a lasting rearrangement."], "atoms": [{"line": "O 1s of atom 140", "is": "the most changed O within 4 Å", "neighbours_(and_how_many_O_each_metal_has)": "Ga at 1.85 Å (4 O), Zn at 1.90 Å (4 O), Ga at 2.09 Å (5 O)", "from_the_defect_Å": 3.48, "in_the_perfect_film": "Ga at 1.87 Å (4 O), Ga at 1.91 Å (4 O), Zn at 2.04 Å (4 O)", "moved_from_there_Å": 0.33, "initial-state_shift_in_r²SCAN_eV": -0.45, "of_which_the_change_from_the_perfect_film_eV": -1.1, "shift_with_the_hole_eV": {"r²SCAN": -0.53, "LAK": -0.53, "HSE06": -0.57}}, {"line": "Zn 2p of atom 49", "is": "the most changed metal within 4 Å", "neighbours": "O at 1.90, 2.01, 2.08 and 2.20 Å; nearest metal Zn at 3.04 Å", "from_the_defect_Å": 3.81, "in_the_perfect_film": "O at 1.93, 1.98, 2.09, 2.14 and 2.16 Å; nearest metal Zn at 2.79 Å", "moved_from_there_Å": 0.37, "initial-state_shift_in_r²SCAN_eV": 0.71, "of_which_the_change_from_the_perfect_film_eV": 0.86, "shift_with_the_hole_eV": {"r²SCAN": 0.61, "LAK": 0.6, "HSE06": 0.67}}], "other_atoms_within_4_Å": {"columns": "the atom (and its neighbours), its distance from the defect in Å, its initial-state shift in r²SCAN, and the change in that from the perfect film, in eV", "rows": ["O 108 (Ga3, was Ga2Zn) 1.64 0.43 0.58", "Ga 46 (4 O) 1.73 0.45 0.61", "Ga 47 (4 O) 1.90 -0.17 -0.51", "O 95 (InGaZn) 2.15 0.26 0.53", "O 73 (Ga2Zn) 2.59 0.15 0.10", "O 158 (GaZn3, was GaZn2) 2.68 0.42 1.06", "O 104 (Ga2Zn) 2.83 -0.53 -0.48", "O 150 (GaZn2, was Ga2Zn2) 2.86 -0.29 -0.91", "Zn 48 (4 O) 3.08 0.03 0.22", "O 84 (Ga2Zn) 3.22 -0.24 -0.10", "O 146 (GaZn2) 3.33 -0.14 -0.15", "Zn 53 (4 O) 3.35 0.07 0.11", "Ga 45 (4 O) 3.42 -0.27 -0.33", "Zn 68 (5 O, was 4 O) 3.46 -0.22 -0.16", "Ga 16 (5 O, was 4 O) 3.51 -0.19 -0.32", "O 105 (InGa2Zn, was InGaZn) 3.65 0.20 0.07", "O 115 (Ga3, was Ga3Zn) 3.66 1.08 0.24", "Ga 24 (4 O) 3.77 -0.35 0.00", "In 8 (5 O) 3.84 0.41 0.30", "Zn 70 (6 O, was 4 O) 3.99 0.56 0.01"]}, "initial-state_shifts_in_r²SCAN_of_the_cell's_95_O": {"mean_change_from_the_perfect_film_of_the_11_within_4_Å_eV": -0.01, "greatest_eV": {"here": 1.1, "at_the_same_sites_in_the_perfect_film": 1.16}, "number_over_+0.8_eV": {"here": 2, "at_the_same_sites_in_the_perfect_film": 2}}, "rough_addition_to_the_shifts_beside_the_defect_if_it_were_alone,_with_no_background_or_free_carriers,_as_a_point_charge_in_the_film's_calculated_static_permittivity_eV": 0.46, "mean_seconds_for_one_hole_on_16_vCPUs,_with_the_last_two_starting_from_r²SCAN's_orbitals": {"the start in PBEsol": 286, "r²SCAN": 509, "LAK": 485, "HSE06": 3002}, "run_times": ["r²SCAN ground state, with core levels and field gradients, in VASP, 2 runs (167 to 168 atoms): 660 to 834 s each on 16 vCPUs (AMD EPYC).", "single points with a core hole in r²SCAN, then LAK, then HSE06, in VASP, 2 runs (167 atoms): 3,404 to 5,166 s each on 16 vCPUs (AMD EPYC, Intel Xeon).", "LAK ground state, with core levels and field gradients, in VASP (167 atoms): 1,144 s on 16 vCPUs (AMD EPYC).", "HSE06 ground state, with core levels and field gradients, in VASP (167 atoms): 2,443 s on 16 vCPUs (AMD EPYC)."]}